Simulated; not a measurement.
{"formula": "TbInO3", "space_group": "P6_3cm", "property": "the gap and the moments in a hybrid functional", "method": {"name": "a hybrid functional, starting from the crystal as relaxed in r²SCAN", "program": "dft", "settings": {"hybrid": "B3LYP"}, "run_in": "B3LYP", "as_run": ["The DFT code calculated the crystal as relaxed in r²SCAN, with no atom moved, in B3LYP, which has 20% exact exchange at every range, with parameters fitted to molecules."], "in_general": "Bands and any moments are made self-consistent in the hybrid from the ground state's magnetic order, with atoms held and without spin–orbit coupling. The less a crystal screens, the more exact exchange it needs. In our tests against 125 nonmagnetic solids' measured gaps, HSE06 was mostly nearer where PBE0 gave under 5 eV, which averaged 0.5 too wide. PBE0 was nearer above. Beyond 6.5 eV both fell short. The DFT code gives the levels and the moments, and our own scripts find the band edges among them.", "caveats": ["The 4f electrons of Tb are held in the core, so these bands lack their levels, some of which may really lie inside a gap.", "Our PAW files hold the 4f electrons of Tb in the core, as those of a trivalent ion, so its 4f moments and levels are left out unless a method treats that shell by name."]}, "notes": ["The DFT code calculated the crystal as relaxed in r²SCAN, with no atom moved, in B3LYP, which has 20% exact exchange at every range, with parameters fitted to molecules.", "The 4f electrons of Tb are held in the core, so these bands lack their levels, some of which may really lie inside a gap."], "structure": {"cell": {"a": 6.312, "c": 12.279}, "sites": [["Tb", "2a", 0, 0, 0], ["Tb", "4b", "1/3", "2/3", 0.0374], ["In", "6c", 0.3335, 0, 0.2712], ["O", "2a", 0, 0, 0.3027], ["O", "4b", "1/3", "2/3", 0.2429], ["O", "6c", 0.3053, 0, 0.1004], ["O", "6c", 0.3626, 0, 0.4402]], "relaxed_in": "r²SCAN", "starting_structure": "a measured one from the Crystallography Open Database"}, "values": {"band_gap_by_B3LYP_in_eV": 3.88}, "notes_on_the_results": {"notes": ["Band gap (B3LYP): 3.88 eV, indirect, from a point near k = (0.38, 0, 0) to Γ. The least direct gap is 4.11 eV, at Γ. r²SCAN's own gap is 2.59 eV, and its least direct gap is 2.77 eV. Here k is in the reciprocal axes of the conventional cell."]}, "run_times": {"this_calculation": ["B3LYP single point with band energies (30 atoms, 32 k-points, bands at 3 k-points): 2.8 min on 16 vCPUs (AMD EPYC)."]}}